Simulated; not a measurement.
{"formula": "CaSc2S4", "space_group": "Pnma", "property": "point defect", "of": {"defect": "S vacancy", "site": ["S", "4c", 0.4668, 0.25, 0.285]}, "method": {"name": "r²SCAN supercell at one k-point, searched from several starting structures in PBEsol, corrected for its size, and set against HSE06's band edges", "program": "VASP 6.6.1, with our DFT code for the band edges and the permittivity, and pydefect 0.10.1 for the correction", "known_error": "Seven anion vacancies' levels were 0.6 eV from measured ones on average; formation energies were 0.5 eV off for Schottky and Frenkel pairs, nearly all in halides, and a like calculation of neutral oxygen vacancies was 0.8 eV off."}, "notes": ["The remaining notes are on the crystal's structure and ground state.", "The gap in r²SCAN is typically 20 to 30% too narrow, by our tests."], "caution": "Some of these results are doubtful; see the notes after them.", "structure": {"cell": {"a": 11.541, "b": 3.735, "c": 13.491}, "sites": [["Ca", "4c", 0.2399, 0.25, 0.1668], ["Sc", "4c", 0.0574, 0.25, 0.3879], ["Sc", "4c", 0.0857, 0.25, 0.9033], ["S", "4c", 0.0916, 0.25, 0.5748], ["S", "4c", 0.298, 0.25, 0.831], ["S", "4c", 0.3747, 0.25, 0.533], ["S", "4c", 0.4668, 0.25, 0.285]], "relaxed_in": "r²SCAN", "starting_structure": "a measured one from the Crystallography Open Database"}, "values": {"host_band_gap_eV": 2.27, "stable_charges": [2, 1, 0], "further_charges_may_be_stable": true, "transition_levels": [{"charges": "+2/+1", "above_valence_band_eV": 2.17, "below_conduction_band_eV": 0.1, "kind": "shallow donor"}, {"charges": "+1/0", "above_valence_band_eV": null, "below_conduction_band_eV": null}], "formation_energy_with_fermi_level_at_valence_band_top_eV": {"+2": -1.64, "+1": 0.53, "0": null}, "formation_energy_with_fermi_level_in_mid_gap_eV": 0.63, "growth_for_these_energies": {"favours_the_defect": "most", "chemical_potentials_from_elements_at_0_K_eV": {"S": -2.01}, "in_equilibrium_with": ["solid CaS from the Materials Project", "solid Sc₃S₄ (structure by analogy)"]}, "opposite_growth": {"chemical_potentials_from_elements_at_0_K_eV": {"S": 0.0}, "in_equilibrium_with": ["elemental S"], "adds_to_formation_energy_eV": 2.01}}, "ground_state": {"method": "r²SCAN", "program": "our DFT code", "energy_above_hull_meV_per_atom": 0, "magnetic_order": "none"}, "notes_on_the_results": {"notes": ["Charges from +2 to 0 were calculated, in a supercell of 84 atoms whose images lie 11.2 Å apart. There, at one mean-value k-point, away from Γ, VASP relaxed seven defect structures with PBEsol, and then, with r²SCAN, the best at each charge that the defect held. A relaxation stops, often at its first step in the second functional, once it is predicted to gain under 4 meV more in the first or 8 meV in the second, and that gain is counted. One that runs out of steps may have up to 50 meV left. The size correction (after Kumagai and Oba) uses a static permittivity of 17.9 to 20.0 by axis. Of three sites it is on the one that is lowest at a charge of +2, by 0.24 and 0.70 eV in PBEsol. Its other charges were started only there, and on another site its levels may differ. Of the four sites that S has, only three were calculated.", "Aligned by the mean electrostatic potential, HSE06's valence-band top lies 0.33 eV below r²SCAN's, and its conduction-band bottom 0.28 eV above r²SCAN's, whose gap is 1.66 eV with the supercell's settings. Unless it is said below, a deep level stays put while those edges move, so its depth changes by that edge's shift.", "The level (+2/+1) is shallow: no deeper state of its electron was found by a search that began in PBEsol, and a hydrogen-like model with a calculated band mass of 0.66 free-electron masses binds it by roughly 0.1 eV. The level (+1/0) isn't settled: at a charge of 0, its electron might trap itself in so polar a crystal, and no distortion that would trap it was calculated. It isn't known whether the defect can turn negative.", "At a charge of +2, its 3 nearest Sc (at first 2.53 to 2.55 Å away) move about 0.25 Å outwards, and its nearest Ca (at first 3.07 Å away) moves about 0.25 Å outwards.", "These numbers aren't settled, and are only for information. With the Fermi level at the valence-band top, the formation energy came out at 2.77 eV or less at a charge of 0. A bound isn't a run's energy, but that of the next charge with a weakly bound carrier added.", "With the Fermi level less than 0.82 eV above the valence-band top its energy is below zero, so it would form until it had pushed the Fermi level back."]}, "run_times": {"this_property": ["Our DFT code, r²SCAN single point (28 atoms, 20 k-points): 19 s on 4 vCPUs (Intel Xeon 6975P-C).", "Our DFT code, HSE06 single point with band energies (28 atoms, 24 k-points, bands at 2 k-points): 3.5 min on 32 vCPUs (AMD EPYC).", "Our DFT code, r²SCAN single point with band energies (28 atoms, 48 k-points, bands at 4 k-points): 11 s on 16 vCPUs (AMD EPYC).", "Our DFT code, r²SCAN DFPT Γ-point phonons, permittivity and Born charges with their ground state (28 atoms, 24 k-points, further k-points of its own for the field's response): 3.0 min on 16 vCPUs (AMD EPYC).", "pydefect, finite-size charge corrections, 9 runs: 2 to 3 s each on 4 vCPUs (AMD EPYC), summing to 26 s.", "Its runs, timed or not, include those on the perfect crystal, and any on an element, but not those behind its hull of competing phases."]}}